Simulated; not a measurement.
{"series": "Ions by the loss of F from SiOFₙ, in the gas", "what_changes": "the number of F ligands, n", "about": "These values are gathered from the members' own records, and the series may have further members that aren't given here. A pair of members is compared in the methods that have both. The methods disagree on it if two put it in opposite orders, each by more than any stated margin, and it's otherwise too close to tell if one is within that margin. Signs are counted likewise. A percentage is null where the mean size is within the margin. Agreement between methods doesn't show that they're right.", "quantities": [{"quantity": "the threshold at 0 K of dissociative attachment, with the electron on what is lost, in eV", "methods_and_checks": ["A threshold is the least energy that an electron has to bring for the parts at rest, with no barrier or resonance calculated, and a negative one means that the step gives out energy. Single points in PySCF, in a triple-zeta basis with diffuse functions (quadruple zeta for CCSD(T)), on ωB97X-D3(BJ) structures, with a shared spin–orbit shift and, unless the value is vertical, zero-point energy. A member may never have been made. Each ion has the lowest form that any start reached. Other isomers weren't searched for, and may lie lower. Thresholds of attachment aren't checked against measurements."], "members": [{"member": "e⁻ + SiOF → SiO + F⁻", "ωB97M-V": 0.14, "PBE0-D3(BJ)": 0.44, "r²SCAN-D4": 0.61, "B2GP-PLYP-D3(BJ)": 0.22, "CCSD(T)": 0.2}, {"member": "e⁻ + SiOF2 → SiOF + F⁻", "ωB97M-V": 2.82, "PBE0-D3(BJ)": 2.74, "r²SCAN-D4": 2.75, "B2GP-PLYP-D3(BJ)": 2.77, "CCSD(T)": 2.89}, {"member": "e⁻ + SiF3O → SiOF2 + F⁻", "ωB97M-V": 0.86, "PBE0-D3(BJ)": 0.97, "r²SCAN-D4": 1.01, "B2GP-PLYP-D3(BJ)": 0.78, "CCSD(T)": 0.86}], "agreement": {"margin": 0.05, "all methods": {"on_each_member's_sign": {"agree": 3, "disagree": 0}, "on_each_pair's_order": {"agree": 3, "disagree": 0}}, "PBE0-D3(BJ) against ωB97M-V": {"on_each_member's_sign": {"agree": 3, "disagree": 0}, "on_each_pair's_order": {"agree": 3, "disagree": 0}, "mean_difference": 0.11, "mean_absolute_difference_as_percent_of_the_mean_size": 12.8, "mean_absolute_difference_in_changes_between_members_as_percent_of_their_mean_size": 14.2}, "r²SCAN-D4 against ωB97M-V": {"on_each_member's_sign": {"agree": 3, "disagree": 0}, "on_each_pair's_order": {"agree": 3, "disagree": 0}, "mean_difference": 0.183, "mean_absolute_difference_as_percent_of_the_mean_size": 18.1, "mean_absolute_difference_in_changes_between_members_as_percent_of_their_mean_size": 20.1}, "B2GP-PLYP-D3(BJ) against ωB97M-V": {"on_each_member's_sign": {"agree": 3, "disagree": 0}, "on_each_pair's_order": {"agree": 3, "disagree": 0}, "mean_difference": -0.0167, "mean_absolute_difference_as_percent_of_the_mean_size": 5.5, "mean_absolute_difference_in_changes_between_members_as_percent_of_their_mean_size": 6.0}, "CCSD(T) against ωB97M-V": {"on_each_member's_sign": {"agree": 3, "disagree": 0}, "on_each_pair's_order": {"agree": 3, "disagree": 0}, "mean_difference": 0.0433, "mean_absolute_difference_as_percent_of_the_mean_size": 3.4, "mean_absolute_difference_in_changes_between_members_as_percent_of_their_mean_size": 2.6}}}, {"quantity": "the threshold at 0 K of dissociative ionisation, in eV", "methods_and_checks": ["A threshold is the least energy that an electron has to bring for the parts at rest, with no barrier or resonance calculated, and a negative one means that the step gives out energy. Single points in PySCF, in a triple-zeta basis with diffuse functions (quadruple zeta for CCSD(T)), on ωB97X-D3(BJ) structures, with a shared spin–orbit shift and, unless the value is vertical, zero-point energy. A member may never have been made. Each ion has the lowest form that any start reached. Other isomers weren't searched for, and may lie lower. The check that follows covers only the members that are marked as within it. On 16 measured thresholds of dissociative ionisation (of halomethanes, three hydrides and three carbonyls), ωB97M-V is off by a mean of 0.25 eV (2.1%), which passes the limit of 3% that was set beforehand, as do its trends."], "members": [{"member": "e⁻ + SiOF → SiO⁺ + F + 2 e⁻", "ωB97M-V": 14.97, "PBE0-D3(BJ)": 15.07, "r²SCAN-D4": 15.23, "B2GP-PLYP-D3(BJ)": 15.2, "CCSD(T)": 15.1}, {"member": "e⁻ + SiOF2 → SiOF⁺ + F + 2 e⁻", "ωB97M-V": 16.23, "PBE0-D3(BJ)": 16.19, "r²SCAN-D4": 16.26, "B2GP-PLYP-D3(BJ)": 16.15, "CCSD(T)": 16.24}, {"member": "e⁻ + SiF3O → SiOF2⁺ + F + 2 e⁻", "ωB97M-V": 15.74, "PBE0-D3(BJ)": 15.68, "r²SCAN-D4": 15.78, "B2GP-PLYP-D3(BJ)": 15.76, "CCSD(T)": 15.86}], "agreement": {"margin": 0.05, "all methods": {"on_each_member's_sign": {"agree": 3, "disagree": 0}, "on_each_pair's_order": {"agree": 3, "disagree": 0}}, "PBE0-D3(BJ) against ωB97M-V": {"on_each_member's_sign": {"agree": 3, "disagree": 0}, "on_each_pair's_order": {"agree": 3, "disagree": 0}, "mean_difference": 0.0, "mean_absolute_difference_as_percent_of_the_mean_size": 0.4, "mean_absolute_difference_in_changes_between_members_as_percent_of_their_mean_size": 12.7}, "r²SCAN-D4 against ωB97M-V": {"on_each_member's_sign": {"agree": 3, "disagree": 0}, "on_each_pair's_order": {"agree": 3, "disagree": 0}, "mean_difference": 0.11, "mean_absolute_difference_as_percent_of_the_mean_size": 0.7, "mean_absolute_difference_in_changes_between_members_as_percent_of_their_mean_size": 18.3}, "B2GP-PLYP-D3(BJ) against ωB97M-V": {"on_each_member's_sign": {"agree": 3, "disagree": 0}, "on_each_pair's_order": {"agree": 3, "disagree": 0}, "mean_difference": 0.0567, "mean_absolute_difference_as_percent_of_the_mean_size": 0.7, "mean_absolute_difference_in_changes_between_members_as_percent_of_their_mean_size": 24.6}, "CCSD(T) against ωB97M-V": {"on_each_member's_sign": {"agree": 3, "disagree": 0}, "on_each_pair's_order": {"agree": 3, "disagree": 0}, "mean_difference": 0.0867, "mean_absolute_difference_as_percent_of_the_mean_size": 0.6, "mean_absolute_difference_in_changes_between_members_as_percent_of_their_mean_size": 9.5}}}, {"quantity": "the threshold at 0 K of dissociative attachment, with the electron on what remains, in eV", "methods_and_checks": ["A threshold is the least energy that an electron has to bring for the parts at rest, with no barrier or resonance calculated, and a negative one means that the step gives out energy. Single points in PySCF, in a triple-zeta basis with diffuse functions (quadruple zeta for CCSD(T)), on ωB97X-D3(BJ) structures, with a shared spin–orbit shift and, unless the value is vertical, zero-point energy. A member may never have been made. Each ion has the lowest form that any start reached. Other isomers weren't searched for, and may lie lower. Thresholds of attachment aren't checked against measurements."], "members": [{"member": "e⁻ + SiOF → SiO⁻ + F", "ωB97M-V": 3.48, "PBE0-D3(BJ)": 3.41, "r²SCAN-D4": 3.6, "B2GP-PLYP-D3(BJ)": 3.53, "CCSD(T)": 3.46}, {"member": "e⁻ + SiOF2 → SiOF⁻ + F", "ωB97M-V": 3.17, "PBE0-D3(BJ)": 3.15, "r²SCAN-D4": 3.35, "B2GP-PLYP-D3(BJ)": 3.27, "CCSD(T)": 3.27}, {"member": "e⁻ + SiF3O → SiOF2⁻ + F", "ωB97M-V": 2.71, "PBE0-D3(BJ)": 2.54, "r²SCAN-D4": 2.62, "B2GP-PLYP-D3(BJ)": 2.61, "CCSD(T)": 2.69}], "agreement": {"margin": 0.05, "all methods": {"on_each_member's_sign": {"agree": 3, "disagree": 0}, "on_each_pair's_order": {"agree": 3, "disagree": 0}}, "PBE0-D3(BJ) against ωB97M-V": {"on_each_member's_sign": {"agree": 3, "disagree": 0}, "on_each_pair's_order": {"agree": 3, "disagree": 0}, "mean_difference": -0.0867, "mean_absolute_difference_as_percent_of_the_mean_size": 2.8, "mean_absolute_difference_in_changes_between_members_as_percent_of_their_mean_size": 19.5}, "r²SCAN-D4 against ωB97M-V": {"on_each_member's_sign": {"agree": 3, "disagree": 0}, "on_each_pair's_order": {"agree": 3, "disagree": 0}, "mean_difference": 0.07, "mean_absolute_difference_as_percent_of_the_mean_size": 4.2, "mean_absolute_difference_in_changes_between_members_as_percent_of_their_mean_size": 35.1}, "B2GP-PLYP-D3(BJ) against ωB97M-V": {"on_each_member's_sign": {"agree": 3, "disagree": 0}, "on_each_pair's_order": {"agree": 3, "disagree": 0}, "mean_difference": 0.0167, "mean_absolute_difference_as_percent_of_the_mean_size": 2.7, "mean_absolute_difference_in_changes_between_members_as_percent_of_their_mean_size": 26.0}, "CCSD(T) against ωB97M-V": {"on_each_member's_sign": {"agree": 3, "disagree": 0}, "on_each_pair's_order": {"agree": 3, "disagree": 0}, "mean_difference": 0.02, "mean_absolute_difference_as_percent_of_the_mean_size": 1.5, "mean_absolute_difference_in_changes_between_members_as_percent_of_their_mean_size": 15.6}}}]}